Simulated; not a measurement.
{"title": "SnH₄(g) → SnH₃* + H*, at the two atoms of one dimer (bare Si and bare Si) on otherwise Cl-covered Si(001)-2×1", "sort": "dissociative adsorption", "process": "epitaxy on Si from the vapour, or its doping, pretreatment or contamination", "equation": "SnH₄(g) → SnH₃* + H*", "surface": "Cl-covered Si(001)-2×1: rows of dimers, eight to a cell. Each dangling bond bears Cl, except at the reacting site. The site is the two atoms of one dimer (Si and Si), which are bare. What it costs to uncover a site isn't counted. In the equation, * marks a group on the surface.", "molecules": ["stannane"], "series": [{"series": "dissociative adsorption, as the cover of the other sites changes (reaction: SnH₄(g) → SnH₃* + H*; crystal: Si; face: (001)-2×1; at the two atoms of one dimer (bare Si and bare Si))", "what_changes": "the cover of the other sites", "here": "Cl"}, {"series": "dissociative adsorption, as the reaction changes (crystal: Si; face: (001)-2×1; cover of the other sites: Cl; at the two atoms of one dimer (bare Si and bare Si))", "what_changes": "the reaction", "here": "SnH₄(g) → SnH₃* + H*"}, {"series": "dissociative adsorption, as the crystal changes (reaction: SnH₄(g) → SnH₃* + H*; face: (001)-2×1; cover of the other sites: Cl; site: the two atoms of one dimer)", "what_changes": "the crystal", "here": "Si, at the two atoms of one dimer (bare Si and bare Si)"}], "method": {"slab": "The slab has 7 atomic layers, and was built at the bulk's r²SCAN+rVV10 lattice constants. Its lowest two layers are held, as is the underside's ending of H. The top's reconstruction and cover were chosen, and weren't tested against others. For this record DFT relaxed all but the 64 held atoms of the slab's 158 (Si₁₁₂H₃₂Cl₁₄), in a periodic cell of 15.37 by 15.37 Å at 90° (2.36 nm²) that is 25 Å high. Any DFT that went into making the slab beforehand, as for its lattice constants, was done in our DFT code, another plane-wave PAW code.", "dft": "Plane-wave PAW DFT in VASP 6.6.1, with a cutoff of 500 eV, the single k-point (0.25, 0.25), Gaussian smearing of 0.02 eV and a dipole correction. Each gas is one molecule in a box, at the same cutoff. The PAW datasets are VASP's Cl_h, H_GW, Si and Sn_d, whose projectors are applied in real space on slabs. Structures were converged on r²SCAN+rVV10's own forces, to 0.03 eV/Å unless a doubt says otherwise, by our optimiser, in which a learned potential only chooses the next point. Each energy is then a single point from a fresh start, with its total moment held at a whole number. Where a closed shell on a slab had orbitals that polarise easily, or a narrow gap, a start with opposed moments was tried too, and a triplet if that won, if the gap was narrow or, in r²SCAN+rVV10, if one atom had filled and empty levels close together. A molecule with a small gap was tried at other total moments. Other methods began from r²SCAN+rVV10's moments, and on a slab kept an open shell's total. The lowest state is given, and that search can miss a lower one. The values in HSE06-D3(BJ), rev-vdW-DF2 and RPBE are such single points on r²SCAN+rVV10's structures, and not those methods' own minima or saddles. RPBE has no dispersion term, so can put a state that dispersion binds, as it does a large adsorbed molecule, far too high. Short launches in RPBE start each run, seed its spins, and print the charges of r²SCAN+rVV10's orbitals, which they then hold still. Their energies and forces, of which VASP can warn, aren't used.", "search": "Paths were searched with the potential PET-MAD (PET-MAD-S 1.6, learned from r²SCAN without spin), with D3(BJ) added. From 2 choices of reacting atoms it relaxed 96 poses with the bonds half made, tried to climb from 3 of them to saddles, and drove the bonds from 10 other starts, and found 8 paths, repeats included. 3 of the lowest paths were then tried in DFT. The record gives one that runs downhill from the gas if there is one, and otherwise the lowest, preferring those without side reactions. Each saddle has a negative curvature in DFT, and was followed down on both sides. A lower path, or another reaction altogether, may exist. Any barrier between the gas and the path's start wasn't searched for in DFT.", "clusters": "A value “on a cluster” is the slab's in HSE06-D3(BJ), plus the named method's less HSE06-D3(BJ)'s on H16Si9Sn, which is cut from each structure around the reacting atoms, with H on its 12 cut bonds. A gas is its own cluster. Those runs are PySCF's, all-electron and scalar-relativistic (X2C), with density fitting and no counterpoise correction. The functionals are in x2c-TZVPPall with added diffuse functions, and the VV10 and rVV10 terms are evaluated on densities that were converged without them. Whatever the cluster leaves out, such as most of a molecule's binding by dispersion, stays the hybrid's. As a test of the cut, the change from r²SCAN+rVV10 to HSE06-D3(BJ) in the reaction energy differs by 0.04 eV between cluster and slab, or 1% of that value. In six other cases, ωB97M-V's values on a cluster lay a mean 0.07 eV (6%) from its values on the whole slab in our DFT code, mostly binding more, and 0.19 eV (25%) for one adsorption.", "zero_point_terms": "They are harmonic, from the vibrations of 11 atoms at and around the reacting bonds, with all the others held. Each is for r²SCAN+rVV10's own states, and needn't suit a method whose value is between others. DFT's are from central differences of 0.03 Å, which soften the turning of an X–H, so that a free H₂'s or HF's reads up to about 200i cm⁻¹. "}, "known_errors": ["This sort of step missed our check against measurements. Against 3 measured activation energies of hydrides' and HCl's sticking on Si(001) and Ge(001), with zero-point terms added and the lowest of our mechanisms for each, r²SCAN+rVV10 was off by 0.33 eV on average (98% of their mean size), and too low in each. On the same structures the error was 0.26 eV (77%) in HSE06-D3(BJ), 0.21 eV (62%) in rev-vdW-DF2, 0.19 eV (57%) in RPBE. An apparent activation energy of sticking is only a rough measure of the saddle's energy from the gas. These checks, and any counts of repeated searches, are from calculations in our DFT code, another code. On our DFT code's structures for 81 cases, VASP's barriers and energies differed from that code's by a mean 0.016 eV in r²SCAN+rVV10 (1.4% of their mean size), by 0.009 eV or less in HSE06-D3(BJ) and RPBE (under 1%), and by 0.031 eV in rev-vdW-DF2 (3%). In the 38 quickest of 64 cases that were repeated whole, r²SCAN+rVV10's values differed by a median 0.013 eV (1%). But three of those searches ended with another path or site, and had values up to fourfold, or 1.5 eV, apart.", "In 94 random steps of this kind, a second search with two to four times the tries found a path more than 0.1 eV lower, or one with no barrier, in 6, where barriers averaged 1.0 eV. Six slower ones hadn't ended, and neither search can find a mechanism that wasn't among its routes.", "In our DFT code, a finer k-mesh moved barriers and reaction energies by under 0.01 eV on average (under 1%), and by 0.17 eV at most.", "Energies are electronic ones, extrapolated to no smearing, with no zero-point, thermal or entropy terms and no spin–orbit coupling. They hold for this slab and coverage, and the slab's size wasn't varied for this case."], "reacting_bonds": {"site_and_mechanism": "SnH₃ goes to a surface Si atom and H to the other", "bonds_to_form": ["Sn159–Si11", "H160–Si12"], "bonds_to_break": ["Sn159–H160"]}, "outcome": "One saddle was found on the path.", "values": [{"quantity": "barrier", "definition": "The energy of the saddle less that of the path's start.", "eV": {"r²SCAN+rVV10": 0.01, "HSE06-D3(BJ)": 0.01, "rev-vdW-DF2": 0.02, "RPBE": 0.02, "ωB97M-V on a cluster": 0.04}, "agreement": "The slab's 3 methods with dispersion span 0.01 eV.", "zero_point_term_to_add_eV": {"r²SCAN+rVV10": 0.0}}, {"quantity": "saddle's energy from the gas", "definition": "The energy of the saddle less that of the reactants apart. It's negative where the saddle lies below the gas's level.", "eV": {"r²SCAN+rVV10": -0.9, "HSE06-D3(BJ)": -1.05, "rev-vdW-DF2": -0.83, "RPBE": -0.27, "ωB97M-V on a cluster": -0.92}, "agreement": "The slab's 3 methods with dispersion agree on the sign, and span 0.22 eV, or 24% of r²SCAN+rVV10's value. RPBE, without dispersion, has the same sign as r²SCAN+rVV10.", "zero_point_term_to_add_eV": {"r²SCAN+rVV10": 0.04}}, {"quantity": "reverse barrier", "definition": "The energy of the saddle less that of the path's end.", "eV": {"r²SCAN+rVV10": 1.86, "HSE06-D3(BJ)": 1.81, "rev-vdW-DF2": 1.69, "RPBE": 1.65, "ωB97M-V on a cluster": 1.89}, "agreement": "The slab's 3 methods with dispersion span 0.17 eV, or 9% of r²SCAN+rVV10's value.", "zero_point_term_to_add_eV": {"r²SCAN+rVV10": -0.04}}, {"quantity": "adsorption energy", "definition": "The energy of the path's start less that of the reactants apart. It's negative where the gas binds, before it reacts. Only places near the reacting sites were searched.", "eV": {"r²SCAN+rVV10": -0.91, "HSE06-D3(BJ)": -1.05, "rev-vdW-DF2": -0.86, "RPBE": -0.28, "ωB97M-V on a cluster": -0.96}, "agreement": "The slab's 3 methods with dispersion agree on the sign, and span 0.19 eV, or 21% of r²SCAN+rVV10's value. RPBE, without dispersion, has the same sign as r²SCAN+rVV10.", "zero_point_term_to_add_eV": {"r²SCAN+rVV10": 0.04}}, {"quantity": "reaction energy", "definition": "The energy of the path's end less that of the reactants apart. It's negative where the step releases energy. The product is the minimum in which this path ends, and may not be the lowest.", "eV": {"r²SCAN+rVV10": -2.76, "HSE06-D3(BJ)": -2.86, "rev-vdW-DF2": -2.52, "RPBE": -1.92, "ωB97M-V on a cluster": -2.82}, "agreement": "The slab's 3 methods with dispersion agree on the sign, and span 0.34 eV, or 12% of r²SCAN+rVV10's value. RPBE, without dispersion, has the same sign as r²SCAN+rVV10.", "zero_point_term_to_add_eV": {"r²SCAN+rVV10": 0.08}}], "rate_constants": {"about": "log₁₀ of rates in s⁻¹ over one saddle at one site, by harmonic transition-state theory. Each takes its method's energies, and r²SCAN+rVV10's quantum vibrations of the atoms that the zero-point terms cover, with those under 50 cm⁻¹ raised to that. The spread is that of the methods with dispersion. It isn't the whole error, since tunnelling, other paths, anharmonic motion and the other atoms' entropy are left out. None is given where a barrier is too low for the theory, or from a molecule that the method binds by under 3kT. They haven't been checked against measurements, and aren't rates of growth or etching.", "tables": [{"of": "From the path's start over the saddle. The molecule can desorb instead, so this doesn't rank gases by how readily they react.", "rates": [{"celsius": 400, "log10_per_second": {"r²SCAN+rVV10": null, "HSE06-D3(BJ)": null, "rev-vdW-DF2": null, "RPBE": null, "ωB97M-V on a cluster": 11.9}}, {"celsius": 600, "log10_per_second": {"r²SCAN+rVV10": null, "HSE06-D3(BJ)": null, "rev-vdW-DF2": null, "RPBE": null, "ωB97M-V on a cluster": 12.0}}, {"celsius": 800, "log10_per_second": {"r²SCAN+rVV10": null, "HSE06-D3(BJ)": null, "rev-vdW-DF2": null, "RPBE": null, "ωB97M-V on a cluster": 12.0}}, {"celsius": 1000, "log10_per_second": {"r²SCAN+rVV10": null, "HSE06-D3(BJ)": null, "rev-vdW-DF2": null, "RPBE": null, "ωB97M-V on a cluster": 12.1}}]}, {"of": "Backwards from the path's end over the saddle.", "rates": [{"celsius": 400, "log10_per_second": {"r²SCAN+rVV10": -1.1, "HSE06-D3(BJ)": -0.8, "rev-vdW-DF2": 0.1, "RPBE": 0.4, "ωB97M-V on a cluster": -1.4}, "spread_in_decades": 1.5}, {"celsius": 600, "log10_per_second": {"r²SCAN+rVV10": 2.0, "HSE06-D3(BJ)": 2.3, "rev-vdW-DF2": 3.0, "RPBE": 3.2, "ωB97M-V on a cluster": 1.8}, "spread_in_decades": 1.2}, {"celsius": 800, "log10_per_second": {"r²SCAN+rVV10": 4.0, "HSE06-D3(BJ)": 4.2, "rev-vdW-DF2": 4.8, "RPBE": 5.0, "ωB97M-V on a cluster": 3.8}, "spread_in_decades": 1.0}, {"celsius": 1000, "log10_per_second": {"r²SCAN+rVV10": 5.4, "HSE06-D3(BJ)": 5.5, "rev-vdW-DF2": 6.0, "RPBE": 6.2, "ωB97M-V on a cluster": 5.2}, "spread_in_decades": 0.8}]}]}, "notes": ["HSE06-D3(BJ)'s exact exchange is on VASP's coarser grid (PRECFOCK = Fast). "], "states": {"about": "All of these are r²SCAN+rVV10's, unless a key names another method. An atom's number is its place in the cell, and a bonded neighbour is any atom within about 1.3 times the sum of the covalent radii, which at a saddle can be a mere contact. Energies count from the surface before the step, with any arriving gas far away. An imaginary wavenumber is from DFT's curvature along a direction that the optimiser's model gave, so its size is roughly a lower limit. Stiff vibrations are the harmonic ones above 1300 cm⁻¹, of the atoms around the reacting bonds alone. A slab's gap and edges are those of the whole thin slab at its k-points, surface states and underside included, so they aren't the material's own. Those points omit Γ, so they can overstate even the slab's gap, and serve only to compare states. Where a molecule has no bound empty level, its LUMO is a state of its box. The dipole is the whole cell's, and is positive where its positive end is on top. Bader's charges are left out where their basins were doubtful, and on a slab with covalent bonds between like atoms, where their signs can mislead. Hirshfeld's are on another scale, and are usually several times smaller. ", "in_order": [{"state": "the surface before the step", "is": "a minimum", "bonded_neighbours_Å": {"Si11": "Si12 2.30, Si27 2.38, Si23 2.38", "Si12": "Si11 2.30, Si28 2.33, Si24 2.33"}, "hirshfeld_charges_e": {"Si11": -0.05, "Si12": 0.11}, "gap_eV": {"r²SCAN+rVV10": 1.16, "HSE06-D3(BJ)": 1.56}, "band_edges_from_the_vacuum_eV": {"r²SCAN+rVV10": {"highest_filled": -6.06, "lowest_empty": -4.9}, "HSE06-D3(BJ)": {"highest_filled": -6.32, "lowest_empty": -4.76}}, "dipole_e_Å": -1.1}, {"state": "the arriving gas", "is": "a molecule of SnH₄", "lengths_Å": {"Sn159–H160": 1.71}, "stiff_vibrations_per_cm": [1944, 1949, 1950, 1950], "bonded_neighbours_Å": {"Sn159": "H163 1.70, H161 1.70, H160 1.71, H162 1.71", "H160": "Sn159 1.71"}, "hirshfeld_charges_e": {"Sn159": 0.37, "H160": -0.09}, "homo_lumo_gap_eV": {"r²SCAN+rVV10": 7.85, "HSE06-D3(BJ)": 8.1}}, {"state": "the path's start", "is": "a minimum", "energy_eV": -0.91, "lengths_Å": {"Sn159–Si11": 3.53, "H160–Si12": 1.64, "Sn159–H160": 1.89}, "stiff_vibrations_per_cm": [1589, 1922, 1987, 2014], "bonded_neighbours_Å": {"Si11": "Si27 2.38, Si23 2.38, Si12 2.40", "Si12": "H160 1.64, Si28 2.36, Si24 2.36, Si11 2.40, Sn159 3.14", "Sn159": "H163 1.69, H162 1.69, H161 1.71, H160 1.89, Si12 3.14", "H160": "Si12 1.64, Sn159 1.89"}, "hirshfeld_charges_e": {"Si11": -0.1, "Si12": 0.07, "Sn159": 0.47, "H160": -0.07}, "gap_eV": {"r²SCAN+rVV10": 1.45, "HSE06-D3(BJ)": 1.84}, "dipole_e_Å": -0.53, "other_bonds_since_the_reactants": "Si12–Sn159 formed"}, {"state": "the saddle", "is": "a saddle", "energy_eV": -0.9, "lengths_Å": {"Sn159–Si11": 3.35, "H160–Si12": 1.6, "Sn159–H160": 1.95}, "angles_deg": {"H160–Sn159–Si11": 70, "Sn159–H160–Si12": 121}, "stiff_vibrations_per_cm": [1652, 1904, 1968, 2004], "bonded_neighbours_Å": {"Si11": "Si27 2.38, Si23 2.38, Si12 2.41", "Si12": "H160 1.60, Si24 2.35, Si28 2.35, Si11 2.41, Sn159 3.10", "Sn159": "H163 1.69, H162 1.69, H161 1.72, H160 1.95, Si12 3.10", "H160": "Si12 1.60, Sn159 1.95"}, "hirshfeld_charges_e": {"Si11": -0.09, "Si12": 0.06, "Sn159": 0.46, "H160": -0.07}, "gap_eV": {"r²SCAN+rVV10": 1.45, "HSE06-D3(BJ)": 1.84}, "dipole_e_Å": -0.58}, {"state": "the path's end", "is": "a minimum", "energy_eV": -2.76, "lengths_Å": {"Sn159–Si11": 2.6, "H160–Si12": 1.49, "Sn159–H160": 4.0}, "stiff_vibrations_per_cm": [1920, 1956, 1961, 2180], "bonded_neighbours_Å": {"Si11": "Si27 2.37, Si23 2.37, Si12 2.42, Sn159 2.60", "Si12": "H160 1.49, Si24 2.36, Si28 2.36, Si11 2.42", "Sn159": "H162 1.70, H163 1.70, H161 1.71, Si11 2.60", "H160": "Si12 1.49"}, "hirshfeld_charges_e": {"Si11": -0.01, "Si12": 0.08, "Sn159": 0.27, "H160": -0.06}, "gap_eV": {"r²SCAN+rVV10": 1.85, "HSE06-D3(BJ)": 2.29}, "dipole_e_Å": -0.97}]}, "structures": {"about": "Positions in Å of the reacting groups and the atoms that hold them, with the vacuum along +z. The slab is periodic in its plane, so two bonded atoms may be printed a cell apart. The minima and saddles are r²SCAN+rVV10's.", "the path's start": "Si11 8.21 7.69 15.27; Si12 10.57 7.69 14.79; Si23 7.80 5.86 13.80; Si24 11.42 5.76 13.73; Si27 7.80 9.51 13.80; Si28 11.42 9.62 13.73; Sn159 10.55 7.69 17.93; H160 11.37 7.69 16.22; H161 12.08 7.70 18.69; H162 9.70 9.15 18.04; H163 9.71 6.23 18.04", "the saddle": "Si11 8.24 7.69 15.25; Si12 10.60 7.69 14.79; Si23 7.80 5.85 13.80; Si24 11.42 5.75 13.73; Si27 7.80 9.52 13.80; Si28 11.42 9.62 13.72; Sn159 10.33 7.69 17.87; H160 11.35 7.69 16.21; H161 11.87 7.69 18.62; H162 9.52 9.16 18.06; H163 9.52 6.21 18.04", "the path's end": "Si11 8.38 7.69 15.07; Si12 10.80 7.69 15.01; Si23 7.79 5.79 13.79; Si24 11.42 5.78 13.76; Si27 7.79 9.59 13.79; Si28 11.42 9.59 13.76; Sn159 7.54 7.71 17.53; H160 11.37 7.69 16.38; H161 8.94 7.79 18.51; H162 6.56 9.08 17.81; H163 6.64 6.31 17.88"}, "run_times": ["relaxations with the learned potential PET-MAD and D3(BJ) (158 atoms): 81 s on 8 vCPUs (AMD EPYC).", "search for the step's paths with the learned potential PET-MAD and D3(BJ) (163 atoms): 1,973 s on 16 vCPUs (AMD EPYC).", "single points of a molecule or a capped cluster in HSE06-D3(BJ), ωB97M-V, r²SCAN+rVV10, in a triple-zeta basis, in PySCF, 2 runs (5 to 21 atoms): 16 to 257 s each on 8 vCPUs (AMD EPYC).", "single points of a molecule or a capped cluster in HSE06-D3(BJ), ωB97M-V, r²SCAN+rVV10, in a triple-zeta basis, in PySCF, 3 runs (26 atoms): 297 to 434 s each on 16 vCPUs (AMD EPYC)."]}